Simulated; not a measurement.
{"formula": "YMgPtAg", "space_group": "F-43m", "property": "optical response and colour of a metal", "method": {"name": "r²SCAN", "program": "dft", "known_error": "In our tests on 21 metals, its reflectance near 633 nm missed the measured one by 4 percentage points in the median, but by 19 to 28 in copper, TiN and AuAl₂, and in an earlier test by 38 in VN."}, "notes": ["The spectrum is that of independent particles, without local fields or spin–orbit coupling. The free electrons' damping isn't calculated, but taken as 0.1 eV. The transitions between bands are smeared by 0.1 eV, and their lifetimes, which would smooth peaks and dips, are left out.", "A reflectance is a flat surface's at normal incidence, and the colour is that of its mirror reflection in daylight. They and ε are means over polarisations. The film is free-standing and has that mean ε, and the sunlight is AM1.5G. The sphere is far smaller than the wavelength, and a value for a range is a mean over photon energy. The dip is the lowest clear local minimum from 390 to 750 nm, and its place is only rough.", "r²SCAN puts the filled d bands of Ag too high, so any transitions from them begin too low, in a true metal by some tenths of an eV.", "The lowest plasmon is taken as the first energy at which ε₁ rises through zero with an ε₂ under 2, or under 5 if that zero is sharp. The strongest peak of energy loss can lie far higher. Over 8 eV ε₁ often grazes zero, so the plasmon can be many eV wide, and another zero could have counted. Its energy hasn't been tested against measurement."], "values": {"unscreened_plasma_energy_of_free_electrons_eV": 6.09, "lowest_plasmon_eV": 12.14, "interband_onset_eV": null, "reflectance_percent": {"450 nm": 32, "550 nm": 55, "633 nm": 68, "650 nm": 70}, "permittivity_at_633_nm": {"ε1": -7.9, "ε2": 6.3}, "dip_in_reflectance": {"wavelength_nm": 420, "reflectance_percent": 29}, "interband_ε2": {"0.5 eV": 55, "0.75 eV": 56, "1 eV": 18, "1.25 eV": 9.6, "1.5 eV": 6.9, "2 eV": 5.7, "3 eV": 6.4, "5 eV": 5.0}, "plasmonic_quality_−ε1/ε2_at_633_nm": 1.3, "colour_CIELAB": {"L*": 79, "a*": 5, "b*": 26, "C*": 26}, "sunlight_absorbed_by_an_opaque_piece_percent": 31, "daylight_through_a_10_nm_film_percent": 55, "absorption_of_a_small_sphere_in_water_um2_per_um3": {"400 to 700 nm": 34, "700 to 1350 nm": 3.9}, "mean_interband_ε2_from_800_to_2500_nm": 27}, "structure": {"cell": {"a": 6.808}, "sites": [["Y", "4a", 0, 0, 0], ["Mg", "4b", 0.5, 0.5, 0.5], ["Pt", "4c", 0.25, 0.25, 0.25], ["Ag", "4d", 0.75, 0.75, 0.75]], "relaxed_in": "r²SCAN", "starting_structure": "a calculated one from the Alexandria database"}, "ground_state": {"method": "r²SCAN", "program": "dft", "energy_above_hull_meV_per_atom": 82, "magnetic_order": "none"}, "notes_on_the_results": {"notes": ["The mean ε₁ first rises through zero at 2.69 eV, but with an ε₂ of 5.7 that is too damped to count as a plasmon. The lowest zero that is sharp, or has little loss, is the plasmon at 12.14 eV.", "Up to 8 eV, the mean ε₂ of the transitions between bands has local peaks of 9.5 at 3.4 eV and 7.1 at 6.2 eV. It is already over 1 at 0.3 eV, the lowest energy that is looked at, so no onset is given. A clear window, in which it stays under 1 just above the plasmon, is looked for only where the plasmon lies under 5 eV.", "Between 0.5 and 5 eV, a small sphere of it in water absorbs with its most prominent peak at 2.34 eV, where its cross-section for each volume is 50 μm² per μm³ and ε is −3.0 + 5.0i. The sphere's plasmon needs ε₁ near −3.5 and a small ε₂."]}, "run_times": {"this_property": ["r²SCAN single point with independent-particle optics (4 atoms, 9×9×9 k-mesh, 64 bands, k·p interpolation between the k-points): 21 s on 4 vCPUs (AMD EPYC)."]}}